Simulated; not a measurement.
{"formula": "Tl3PrY2Se6", "space_group": "C2/m", "property": "effective masses", "method": {"name": "r²SCAN+rVV10 without spin–orbit coupling or phonons, as the bare bands' conductivity masses, averaged over each edge's carriers at 300 K", "program": "Our DFT code and BoltzTraP2 26.3.1", "known_error": "We have no test with 4f electrons in the core, and in our tests against HSE06 with spin–orbit coupling, r²SCAN's mean masses were 8% off for the electrons of 12 semiconductors and 13% off for the holes of nine, which were mostly too light."}, "notes": ["A carrier's mass is the harmonic mean over directions.", "The distance to the next band is the least at one k-point, among the states within 0.1 eV of the edge.", "Spin–orbit coupling on its heavy atoms can change the masses markedly.", "Real 4f levels, which are left out, can lie within the gap, and then take the place of a band edge.", "Coordinates of k are in the reciprocal axes of the conventional cell.", "The remaining notes are on the crystal's structure and ground state.", "Pr is calculated as trivalent, with its 4f electrons held in the core, so their moment and levels are left out. Its PAW file is pslibrary's, regenerated with an added f projector that was set by agreement with VASP.", "The gap in r²SCAN+rVV10 is typically 20 to 30% too narrow, by our tests.", "The ground state's values with spin–orbit coupling are our DFT code's without it, plus the changes that VASP finds in r²SCAN, since our DFT code can't add it with our PAW files that hold 4f electrons in the core."], "values": {"electron_mass_mₑ": 0.8, "electron_masses_by_direction_mₑ": {"along a": 0.52, "along b": 0.61, "normal to the ab plane": 5.5}, "electron_density_of_states_mass_mₑ": 2.8, "effective_density_of_conduction_states_at_300_K_per_cm3": 1.2e+20, "conduction_bottom_at": "zone-boundary point k = (0.5, 0.5, −0.5)", "distance_to_the_next_conduction_band_eV": 0.05, "hole_mass_mₑ": 0.29, "hole_masses_by_direction_mₑ": {"normal to the ab plane": 0.18, "along a": 0.42, "along b": 0.42}, "hole_density_of_states_mass_mₑ": 0.3, "effective_density_of_valence_states_at_300_K_per_cm3": 4.2e+18, "valence_top_at": "zone-boundary point k = (0, 0, 0.5)", "distance_to_the_next_valence_band_eV": 1.03}, "structure": {"cell": {"a": 7.276, "b": 12.596, "c": 8.053, "beta": 107.52}, "sites": [["Tl", "2a", 0, 0, 0], ["Tl", "4g", 0, 0.3359, 0], ["Pr", "2d", 0, 0.5, 0.5], ["Y", "4h", 0, 0.1669, 0.5], ["Se", "4i", 0.2253, 0, 0.7073], ["Se", "8j", 0.2418, 0.3282, 0.7102]], "relaxed_in": "r²SCAN+rVV10", "starting_structure": "a calculated one from the Alexandria database"}, "ground_state": {"method": "r²SCAN+rVV10", "program": "our DFT code", "energy_above_hull_meV_per_atom": 4, "magnetic_order_without_4f_moments": "none"}, "run_times": {"this_property": ["Our DFT code, r²SCAN+rVV10 single point with band energies, 6 runs (12 atoms, 24 k-points): from 11 s (bands at 55 k-points) to 54 s (bands at 320 k-points) on 16 vCPUs, summing to 3.6 min.", "BoltzTraP2, band interpolation and Boltzmann transport (12 atoms, 4 bands, 707 irreducible k-points): 23 s on 4 vCPUs (Intel Xeon).", "Together these used 59 vCPU-minutes."]}}